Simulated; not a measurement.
{"formula": "Sr2LaBiO6", "space_group": "R-3", "property": "phonon spectrum", "method": {"name": "harmonic phonons by finite displacements in r²SCAN", "program": "The DFT code for the forces and phonopy 4.13 for the interpolation, with our own scripts for the force constants and sums", "known_error": "In our tests of r²SCAN on insulators without moments, the highest optical frequency at Γ, without any longitudinal shift, was typically 1.3% from the measured one (91 crystals) and the entropy at 298 K 1.2% (62), with nine in ten within about 6 and 4%, but one soft polar mode was 30% too low."}, "notes": ["The force constants are from frozen waves at 4 distinct wavevectors, on a superlattice that is at least 12 Å across.", "The LO–TO splitting is from Born charges and ε∞ found by perturbation theory with r²SCAN.", "The sums over the modes are given whether or not the crystal survives to each temperature, and leave out anharmonicity and thermal expansion.", "An instability between the calculated wavevectors could be missed, as could a weak one to a uniform strain.", "The Debye temperature is that of a Debye spectrum with the same mean frequency, and can lie far from the usual one, which rests on the sound waves.", "The dispersion's lines are in the reciprocal axes of the conventional cell, and run from Γ up to the wave that doubles the primitive cell. A point with * is interpolated, which is least sure for the lowest branches, and can make a real mode imaginary. At ζ = 0 the longitudinal modes have their shift for that direction.", "Wavevectors q are in the reciprocal axes of the conventional cell.", "The vibrations are calculated without spin–orbit coupling, which can shift them with such heavy atoms.", "The remaining notes are on the crystal's structure and ground state.", "The gap in r²SCAN is typically 20 to 30% too narrow, by our tests."], "caution": "The crystal's structure or ground state is in some doubt; see the notes after the results.", "structure": {"cell": {"a": 6.171, "c": 14.701}, "sites": [["Sr", "6c", 0, 0, 0.2668], ["La", "3a", 0, 0, 0], ["Bi", "3b", 0, 0, 0.5], ["O", "18f", 0.0339, 0.4204, 0.251]], "relaxed_in": "r²SCAN", "starting_structure": "a calculated one from the Open Quantum Materials Database"}, "values": {"has_imaginary_modes": false, "highest_frequency_cm-1": 638, "optical_frequencies_at_gamma_cm-1": [92, 94, 100, 100, 124, 124, 148, 167, 167, 181, 181, 197, 197, 245, 283, 304, 304, 305, 325, 362, 362, 475, 475, 503, 507, 507, 638], "frequencies_at_zone_boundary_cm-1": {"q = (1/2, 0, 1/2)": [47, 60, 71, 81, 82, 109, 113, 118, 129, 133, 147, 160, 179, 192, 213, 233, 246, 271, 297, 300, 320, 348, 392, 400, 445, 471, 514, 520, 624, 631], "q = (0, 0, 3/2)": [51, 51, 70, 84, 95, 95, 145, 145, 147, 150, 165, 165, 182, 182, 212, 212, 230, 304, 331, 331, 341, 341, 350, 367, 462, 462, 511, 511, 617, 636], "q = (0, 1/2, 1)": [53, 70, 74, 79, 98, 103, 104, 115, 131, 144, 149, 157, 161, 192, 224, 238, 240, 285, 290, 298, 336, 339, 389, 397, 484, 491, 507, 509, 615, 632]}, "dispersion_cm-1": {"(ζ, 0, 0)": {"ζ = 0": [0, 0, 0, 92, 94, 100, 100, 124, 135, 148, 167, 181, 181, 196, 197, 198, 245, 283, 304, 305, 325, 362, 362, 395, 475, 475, 503, 507, 619, 638], "ζ = 3/4*": [60, 64, 72, 84, 90, 94, 116, 127, 132, 143, 154, 167, 187, 188, 212, 229, 241, 286, 300, 313, 321, 349, 380, 387, 466, 477, 496, 521, 619, 633], "ζ = 3/2": [53, 70, 74, 79, 98, 103, 104, 115, 131, 144, 149, 157, 161, 192, 224, 238, 240, 285, 290, 298, 336, 339, 389, 397, 484, 491, 507, 509, 615, 632]}, "(ζ, ζ, 0)": {"ζ = 0": [0, 0, 0, 92, 94, 100, 100, 124, 135, 148, 167, 181, 181, 196, 197, 198, 245, 283, 304, 305, 325, 362, 362, 395, 475, 475, 503, 507, 619, 638], "ζ = 1/3*": [52, 64, 75, 82, 84, 93, 105, 116, 128, 143, 147, 167, 171, 187, 230, 238, 242, 272, 286, 303, 324, 345, 393, 398, 459, 496, 501, 516, 623, 630], "ζ = 1/2": [53, 70, 74, 79, 98, 103, 104, 115, 131, 144, 149, 157, 161, 192, 224, 238, 240, 285, 290, 298, 336, 339, 389, 397, 484, 491, 507, 509, 615, 632]}, "(0, 0, ζ)": {"ζ = 0": [0, 0, 0, 94, 100, 100, 121, 124, 124, 167, 167, 181, 181, 185, 197, 197, 283, 283, 304, 304, 325, 351, 362, 362, 475, 475, 507, 507, 612, 638], "ζ = 3/4*": [34, 34, 68, 92, 92, 92, 111, 140, 140, 163, 163, 177, 183, 183, 206, 206, 246, 307, 312, 312, 334, 357, 357, 360, 467, 467, 510, 510, 614, 638], "ζ = 3/2": [51, 51, 70, 84, 95, 95, 145, 145, 147, 150, 165, 165, 182, 182, 212, 212, 230, 304, 331, 331, 341, 341, 350, 367, 462, 462, 511, 511, 617, 636]}}, "density_of_states": {"bin_width_cm-1": 40, "percent_of_modes": [1, 10, 15, 13, 8, 7, 5, 8, 6, 6, 0, 5, 8, 0, 0, 7]}, "mean_frequency_cm-1": 263, "mean_frequency_by_element_cm-1": {"Sr": 122, "La": 145, "Bi": 163, "O": 346}, "debye_temperature_of_the_mean_frequency_K": 504, "widest_gap_cm-1": 90, "branch_groups": [{"branches": 24, "range_cm-1": [0, 402], "kinetic_energy_percent": {"O": 51, "Sr": 25, "La": 12, "Bi": 12}}, {"branches": 4, "range_cm-1": [445, 522], "kinetic_energy_percent": {"O": 98}}, {"branches": 2, "range_cm-1": [612, 638], "kinetic_energy_percent": {"O": 97}}], "zero_point_energy_meV_per_atom": 48.8, "vibrational_free_energy_meV_per_atom": {"50 K": 48, "100 K": 45, "200 K": 31, "298 K": 7, "600 K": -104, "1000 K": -309}, "vibrational_entropy_J_per_K_mol_atoms": {"50 K": 2.8, "100 K": 8.6, "200 K": 19.0, "298 K": 26.9, "600 K": 42.8, "1000 K": 55.2}, "isochoric_heat_capacity_J_per_K_mol_atoms": {"50 K": 5.5, "100 K": 11.5, "200 K": 18.3, "298 K": 21.2, "600 K": 23.9, "1000 K": 24.5}, "isochoric_specific_heat_at_298_K_J_per_g_K": 0.342, "mean_on_site_force_constant_N_per_m": {"Sr": 98, "La": 212, "Bi": 472, "O": 137}, "rms_displacement_along_one_axis_at_298_K_Å": {"Sr": 0.105, "La": 0.076, "Bi": 0.063, "O": 0.115}, "rms_displacement_along_one_axis_at_0_K_Å": {"Sr": 0.045, "La": 0.033, "Bi": 0.027, "O": 0.065}, "rms_displacement_by_axis_at_298_K_Å": {"Sr": {"c": 0.122, "perpendicular to c": 0.095}, "La": {"c": 0.079, "perpendicular to c": 0.074}, "Bi": {"c": 0.066, "perpendicular to c": 0.061}, "O": {"c": 0.127, "perpendicular to c": 0.108}}}, "ground_state": {"method": "r²SCAN", "program": "dft", "energy_above_hull_meV_per_atom": 20, "magnetic_order": "none"}, "notes_on_the_results": {"notes": ["The optical frequencies at Γ are without the shift of the longitudinal modes, which takes none above the highest.", "The zone's boundary is listed only where a wave doubles the cell. The softest mode there has 48% of its kinetic energy on Sr, 30% on La and 22% on O. O moves furthest.", "The remaining notes are on the crystal's structure and ground state.", "The crystal lies 20 meV per atom above another structure of this formula, one from the Materials Project in space group P2_1/c."]}, "run_times": {"this_property": ["r²SCAN single point, 13 runs (10 atoms, 128 k-points): 11 to 26 s each on 4 vCPUs (AMD EPYC), summing to 5.0 min.", "r²SCAN single point, 38 runs (20 atoms, 64 k-points): 12 to 28 s each on 16 vCPUs, summing to 9.3 min.", "r²SCAN DFPT permittivity and Born charges with their ground state (10 atoms, 4×4×4 k-mesh, further k-points of its own for the field's response): 13 s on 16 vCPUs (AMD EPYC).", "phonopy, phonon spectrum and thermal properties from given force constants (10 atoms): 3 s on 4 vCPUs (AMD EPYC).", "phonopy, phonon density of states from given force constants (10 atoms): 2 s on 4 vCPUs (AMD EPYC).", "phonopy, phonon dispersion from given force constants (10 atoms): 1 s on 4 vCPUs (AMD EPYC).", "Together these used 2.9 vCPU-hours."]}}